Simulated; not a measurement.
{"formula": "CaNi5", "space_group": "P6/mmm", "property": "plasma frequency and Fermi velocity", "method": {"name": "r²SCAN", "program": "The DFT code and BoltzTraP2 26.3.1", "known_error": "In our tests on 28 metals, its plasma frequencies missed the measured ones by 13% in the median and were mostly too high, most of all in the magnets Fe and FeSn, at 1.7 and 2.6 times the measured."}, "notes": ["BoltzTraP2 interpolated the bands from 520 irreducible k-points. The sums over the Fermi surface are at 300 K, without spin–orbit coupling. The plasma frequency is Drude's, unscreened. All electrons are taken to have one mean free path λ, which isn't calculated. Correlations that make electrons heavier are left out.", "These are the figures of the magnetic order that is given, and can change much with that order.", "The remaining notes are on the crystal's structure and ground state.", "r²SCAN can give a metal moments that are too large, or that the real one lacks, and can choose the wrong order."], "structure": {"cell": {"a": 4.88, "c": 3.891}, "sites": [["Ca", "1a", 0, 0, 0], ["Ni", "2c", "1/3", "2/3", 0], ["Ni", "3g", 0.5, 0, 0.5]], "relaxed_in": "r²SCAN", "starting_structure": "a calculated one from the Materials Project"}, "values": {"plasma_frequency_eV": 4.37, "rms_fermi_velocity_1e5_m_per_s": 3.38, "resistivity_times_mean_free_path_1e-16_ohm_m2": 10.6, "lowest_plasma_frequency_eV": 4.2, "highest_plasma_frequency_eV": 4.68, "resistivity_times_mean_free_path_along_best_axis_1e-16_ohm_m2": 8.78, "resistivity_times_mean_free_path_along_worst_axis_1e-16_ohm_m2": 11.8, "spin_polarisation_of_current_percent": 17}, "ground_state": {"method": "r²SCAN", "program": "dft", "energy_above_hull_meV_per_atom": 1, "magnetic_order": "ferromagnetic"}, "notes_on_the_results": {"notes": ["The plasma frequency is 4.20 eV in the ab plane and 4.68 along c, with a root mean square of 4.37.", "The resistivity times λ is 11.8 × 10⁻¹⁶ Ω m² in the ab plane and 8.78 along c, with a harmonic mean of 10.6.", "The mean plasma frequency is 3.34 eV for the majority spin and 2.82 eV for the minority spin, which add in squares. In these sums the two spins have 0.14 and 0.72 states per eV and atom, with root-mean-square velocities of 6.44 and 2.38 × 10⁵ m/s. With one relaxation time, the current's spin polarisation is 17%, in favour of the majority spin."]}, "run_times": {"this_property": ["r²SCAN single point with band energies (6 atoms, 1,300 k-points, bands at 98 k-points, spin-polarised): 73 s on 4 vCPUs (Intel Xeon).", "r²SCAN single point with band energies, 4 runs (6 atoms, 1,300 k-points, spin-polarised): from 12 s (bands at 320 k-points) to 19 s (bands at 520 k-points) on 16 vCPUs (AMD EPYC), summing to 59 s.", "BoltzTraP2, band interpolation and Boltzmann transport, 3 runs (6 atoms): from 18 s (14 bands, 216 irreducible k-points) to 21 s (13 bands, 98 irreducible k-points) on 4 vCPUs (AMD EPYC), summing to 59 s.", "Together these used 25 vCPU-minutes."]}}